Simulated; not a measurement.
{"formula": "TaNb2Mn3", "space_group": "P4/mmm", "property": "surface energy and work function", "of": {"face": "(0 0 1)", "terminations": ["Nb, with Mn at 1.53 Å and Nb at 3.05 Å beneath it as cut", "Mn, with Ta at 1.52 Å beneath it as cut"]}, "method": {"name": "r²SCAN on a slab", "program": "dft", "known_error": "In our r²SCAN tests, work functions were 0.2 eV too low on average and up to 0.7 (37 faces of 16 crystals), and five elements' mean surface energies within 21% of measurement; compounds' are untested."}, "notes": ["The slab has no spin, so any moment that Mn would take up at the face is left out.", "The surface stress is rough: in our test on one face of a metal, it went from 0.8 to 1.9 N/m with the mesh and the thickness.", "The cut breaks 43.0 Nb–Mn (2.64 Å), 10.8 Mn–Mn (3.05 Å) and 10.8 Ta–Nb (3.05 Å) bonds per nm², for the two new faces together.", "The slab's two sides differ, so its energy and stress are their means, and any pair of numbers is in the order of the terminations.", "The slab is bare and stoichiometric. A learned potential (PET-OMat) chose its cut and starting positions, from which r²SCAN relaxed it, with its middle held. A reconstruction may have been missed, and no other thickness was tried.", "The values leave out spin–orbit coupling."], "values": {"mean_surface_energy_J_per_m2": 3.63, "work_function_eV": [4.33, 3.8], "mean_tensile_surface_stress_averaged_over_directions_N_per_m": 2.6, "outer_atoms_move_out_from_slab_middle_A": [{"Nb": -0.08}, {"Mn": -0.23}]}, "structure": {"cell": {"a": 3.049, "c": 9.15}, "sites": [["Ta", "1a", 0, 0, 0], ["Nb", "2g", 0, 0, 0.3332], ["Mn", "1d", 0.5, 0.5, 0.5], ["Mn", "2h", 0.5, 0.5, 0.1662]], "relaxed_in": "r²SCAN", "starting_structure": "a calculated one from the Alexandria database", "slab": {"atoms": 12, "thickness_A": 18.3, "surface_cell": {"a": 3.05, "b": 3.05, "gamma": 90.0}}}, "ground_state": {"method": "r²SCAN", "program": "dft", "energy_above_hull_meV_per_atom": 33, "magnetic_order": "none"}, "notes_on_the_results": {"notes": ["Another cut of this face gives 3.57 J/m², as the mean of its two sides."]}, "run_times": {"this_property": ["The learned potential PET-OMat, first guess at the structure, which DFT may not use (6 atoms): 6 s on 4 vCPUs (AMD EPYC).", "The learned potential PET-OMat, screening and relaxations of candidate slabs, 3 runs (at most 112 atoms): from 20 s (1 face) to 3.0 min (14 faces) on 16 vCPUs, summing to 4.3 min.", "r²SCAN relaxation in a fixed cell, 5 runs (cell with vacuum): from 32 s (12 atoms, 144 k-points, 5 steps) to 1.9 min (60 atoms, 24 k-points, 7 steps) on 16 vCPUs (Intel Xeon), summing to 5.6 min.", "r²SCAN single point, 4 runs: from 14 s (12 atoms, 1,188 k-points) to 48 s (60 atoms, 54 k-points, cell with vacuum) on 16 vCPUs (AMD EPYC), summing to 2.0 min.", "r²SCAN single point, 5 runs: from 38 s (6 atoms, 2,592 k-points) to 1.7 min (6 atoms, 2,790 k-points) on 4 vCPUs (Intel Xeon), summing to 6.1 min.", "Together these used 3.6 vCPU-hours.", "These runs were for 5 cuts of its faces together."]}}